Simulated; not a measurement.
{"formula": "Sr(SCN)2", "space_group": "C2/c", "property": "band gap under pressure", "method": {"name": "r²SCAN, from cells of slightly less and more volume with the shape and atoms relaxed, at 0 K", "program": "dft", "known_error": "In our tests of r²SCAN on nine mostly stiff crystals without moments, the gap's dE/d ln V was on average 1.0 eV from the measured one and its dE/dP 7 meV per GPa, though a soft crystal's error per GPa can be many times that."}, "notes": ["The remaining notes are on the crystal's structure and ground state.", "The gap in r²SCAN is typically 20 to 30% too narrow, by our tests."], "caution": "Some of these results are doubtful; see the notes after them.", "structure": {"cell": {"a": 10.011, "b": 6.614, "c": 8.126, "beta": 90.44}, "sites": [["Sr", "4e", 0, 0.095, 0.25], ["C", "8f", 0.1182, 0.3594, 0.8957], ["N", "8f", 0.0593, 0.2187, 0.9467], ["S", "8f", 0.2012, 0.4503, 0.3228]], "relaxed_in": "r²SCAN", "starting_structure": "a measured one from the Crystallography Open Database"}, "values": {"gap_slope_with_pressure_meV_per_GPa": 13.9, "gap_slope_with_log_volume_eV": -0.34, "least_direct_gap_slope_with_log_volume_eV": 0.63, "hydrostatic_bulk_modulus_GPa": 24.7}, "ground_state": {"method": "r²SCAN", "program": "dft", "energy_above_hull_meV_per_atom": 144, "band_gap_eV": 4.24, "magnetic_order": "none"}, "notes_on_the_results": {"notes": ["With 2% less and more volume (steps of 0.02 in ln V), and the shape and atoms relaxed, the pressure changes by +0.52 and −0.47 GPa, which is a bulk modulus of 24.7 GPa. Each 1% of volume changes a by 0.45%, b by 0.21% and c by 0.34%, and the angles too.", "The r²SCAN gap changes by +3 meV when squeezed and by −10 meV when stretched, so dE/d ln V is −0.34 eV and dE/dP is 13.9 meV per GPa. The two sides differ, so that slope is rough.", "The least direct gap changes by −15 meV when squeezed and by +10 meV when stretched, so its dE/d ln V is 0.63 eV and its dE/dP is −25.5 meV per GPa.", "A slope of under 1 eV in the volume is within the method's error, so even its sign is unsure."]}, "run_times": {"this_property": ["r²SCAN relaxation in a fixed cell, 9 runs (14 atoms, 144 k-points): from 17 s (3 steps) to 66 s (8 steps) on 16 vCPUs, summing to 5.2 min.", "r²SCAN single point with band energies, 3 runs (14 atoms, 45 k-points): from 7 s to 10 s (both of those: bands at 54 k-points) on 16 vCPUs, summing to 25 s.", "Together these used 90 vCPU-minutes."]}}